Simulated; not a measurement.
{"property": "binding energies and charge levels of a defect pair", "host": "bulk 2H-WS₂", "formula": "WS2", "space_group": "P6_3/mmc", "defect": "O on a site of S next to a vacancy of S", "symbol": "O_S–v_S", "method": "The defects' values and the gaps are calculated by DFT, and not measured. The main ones are the hybrid HSE06's, with r²SCAN's beside them where those were obtained. The program is the DFT code, a plane-wave PAW code, at 420 eV, with one mean-value k-point in each supercell. In every functional the cell is held at the measured lattice, and the host's sites and the distances between them are r²SCAN's. At each charge r²SCAN relaxed many starts in the small cell (sites, bonds made or broken, spins and random moves), and the best of those in the main cell. HSE06 then relaxed the best few at the charges that might be stable, with further starts where a carrier might settle on one atom. Charged cells have Kumagai and Oba's correction (Phys. Rev. B 89, 195205), by our own code, with the static permittivity. Band edges are the perfect crystal's in the same functional, a hybrid's from a coarse mesh plus r²SCAN's change to a fine one, and they aren't shifted to the measured gap. As a check of the size, r²SCAN's lowest structures were relaxed again in the large cell. There is no spin–orbit coupling, dispersion term or vibrational energy. Each run's spin is collinear and fixed. Open shells with no net spin were tried only on dangling bonds in a covalent crystal, or where some moments had turned over by themselves. Holes on separate anions were mostly tried only with parallel spins, so their net spin is undecided.", "known_error": "Against 60 measured levels of pairs, most of them in Si and none a deep one in an oxide, this method's HSE06 missed by 0.09 eV on average and by at most 0.42, so close levels or spins may be in the wrong order, and 14 of the 60 came out metastable or at or beyond a band's edge. Against 18 measured binding energies HSE06 missed by 0.21 eV on average and by at most 0.74, nearly always binding too strongly. Other functionals' values weren't checked against measurements. Levels in wide-gap oxides and nitrides are probably less sure, since they move with the share of exact exchange. The large cell moved about 95% of r²SCAN's levels and bindings by 0.09 eV or less, though it tends to move a layered host's further. Searching 61 defects again, with three times the random moves, found a lower state in HSE06 for 5 of them, by 0.2 to 0.5 eV, and at 7 of 183 stable charges.", "definitions": "The two parts are nearest neighbours of their kinds of site, and an interstitial lies beside its partner or on an atom beside it. A binding energy is the separate parts' energy less the pair's, so it's positive where they attract. At a fixed charge the parts share it in the cheapest way that their counted states allow, which may leave a hole (h⁺) or an electron (e⁻) to the crystal. At a given Fermi level each has its own stable charge, and electrons come and go at that level. A neutral defect is the lowest of its neutral state and its charged ones with their carriers given to the crystal, at the band's edge or self-trapped. Each charge has the lowest sites, shape and spin that were found for it, so a level may join states on unlike sites. Levels are thermodynamic. Stable charges, structures and unlabelled values are HSE06's. A level at or just beyond an edge is of a localised state, and may lie inside the real gap, above all where HSE06's is too narrow. Another functional's values are for the same charges, from its own valence band, and may lie outside its own gap. They're left out where no such state was obtained in it, or its lowest isn't counted. A state isn't counted if a carrier has over 30% of its weight spread on the far half of the atoms, so shallow, hydrogen-like levels are missing, and such a donor or acceptor shows as charged across the gap. Nor is one in which the host breaks down at an extreme charge, by joining its anions with more holes than the parts bring or by further atoms leaving their sites, though most that have a milder charge's shape do count, as do most pairs with v_O at +2. Such states weren't searched in full. A state's energy is its cell's less the perfect cell's, with its electrons exchanged at the valence band's top and no reservoir for its atoms. Its nearest atoms are in Å from its middle. An atom's moment is the spin in its share of the cell, which can be a neighbour's dangling bond's. A small v is a vacancy.", "notes_with_values_in_HSE06_unless_they_name_another_method": [], "band_gap_eV": {"HSE06": 1.51, "r2SCAN": 1.09}, "binding_energies": {"at_fixed_charge": [{"reaction": "O_S(0) + v_S(0) → O_S–v_S(0)", "binding_eV": {"HSE06": 0.04, "r2SCAN": 0.05, "r2SCAN_in_the_large_cell": 0.06}}, {"reaction": "O_S(0) + v_S(-1) → O_S–v_S(-1)", "binding_eV": {"HSE06": 0.05, "r2SCAN": 0.06, "r2SCAN_in_the_large_cell": 0.08}}], "by_fermi_level_in_HSE06": [{"fermi_level": "the valence band's top", "reaction": "O_S(0) + v_S(0) → O_S–v_S(0)", "binding_eV": {"HSE06": 0.04}}, {"fermi_level": "mid-gap", "reaction": "O_S(0) + v_S(0) → O_S–v_S(0)", "binding_eV": {"HSE06": 0.04}}, {"fermi_level": "the conduction band's bottom", "reaction": "O_S(0) + v_S(-1) → O_S–v_S(-1)", "binding_eV": {"HSE06": 0.05}}], "between_neutral_defects_in_HSE06": {"binding_eV": {"HSE06": 0.04}, "with_their_carriers_in_the_crystal": []}, "further_apart_in_r2SCAN": {"charge": 0, "about": "Some pairings beyond nearest neighbours, on the nearest pair's kinds of site, each relaxed once at its spin, with no search. A negative energy means that it's bound more strongly.", "pairings": [{"sites_apart_Å": 4.44, "energy_above_the_nearest_pair_eV": {"r2SCAN": 0.13}}, {"sites_apart_Å": 4.74, "energy_above_the_nearest_pair_eV": {"r2SCAN": 0.04}}, {"sites_apart_Å": 4.74, "energy_above_the_nearest_pair_eV": {"r2SCAN": 0.05}}]}}, "stable_charges_in_HSE06": [0, -1], "charge_transition_levels": [{"transition": "(0/-1)", "above_valence_band_eV": {"HSE06": 1.08, "r2SCAN": 0.87, "r2SCAN_in_the_large_cell": 0.85}, "below_conduction_band_in_HSE06_eV": 0.43}], "parts_alone": {"O_S": {"stable_charges_in_HSE06": [0], "charge_transition_levels": []}, "v_S": {"stable_charges_in_HSE06": [0, -1], "charge_transition_levels": [{"transition": "(0/-1)", "above_valence_band_eV": {"HSE06": 1.09, "r2SCAN": 0.89, "r2SCAN_in_the_large_cell": 0.86}, "below_conduction_band_in_HSE06_eV": 0.42}]}}, "states": [{"method": "HSE06", "charge": 0, "stable_for_fermi_levels_eV": [0.0, 1.08], "net_spin_μB": 0, "structure": "One O lies 0.39 Å from a 3-fold site of S, with 3 W at 2.04 Å. A 3-fold site of S is empty, 2.74 Å from the O.", "energy_eV": {"HSE06": 1242.132}, "of_which_Kumagai_Oba_correction_eV": 0, "nearest_atoms": ["O 0.00 0.00 1.37", "W -1.44 -0.84 0.20", "W 0.00 1.67 0.20", "W 1.45 -0.84 0.20", "S -3.06 -0.01 -1.35", "S -1.53 -2.65 -1.35", "S 1.53 2.65 -1.35", "S -1.52 2.66 -1.35", "S 3.06 -0.01 -1.35", "S 1.55 -2.65 -1.35", "S 1.53 2.67 1.75", "S -3.07 -0.02 1.76", "S -1.55 -2.66 1.75", "S 3.08 -0.02 1.75", "S -1.52 2.68 1.75", "S 1.56 -2.66 1.75"], "next_state_found": {"method": "HSE06", "higher_by_eV": {"HSE06": 0.03}, "net_spin_μB": 0, "structure": "One O lies 0.52 Å from a 3-fold site of S, with 3 W at 2.06 Å. A 3-fold site of S is empty, 4.00 Å from the O."}}, {"method": "HSE06", "charge": -1, "stable_for_fermi_levels_eV": [1.08, 1.51], "net_spin_μB": 1, "structure": "One O lies 0.39 Å from a 3-fold site of S, with 3 W at 2.03 to 2.05 Å. A 3-fold site of S is empty, 2.74 Å from the O. Its largest moments, in μB, are 0.42 on W and 0.39 on W.", "energy_eV": {"HSE06": 1243.212}, "of_which_Kumagai_Oba_correction_eV": 0.324, "nearest_atoms": ["O 0.01 0.00 -1.37", "W -1.42 -0.81 -0.17", "W -0.06 1.70 -0.23", "W 1.45 -0.90 -0.23", "S 1.49 2.65 1.34", "S -1.52 -2.65 1.36", "S -3.06 0.01 1.36", "S 3.04 -0.04 1.33", "S -1.55 2.67 1.35", "S 1.54 -2.68 1.35", "S -1.55 -2.65 -1.74", "S -3.07 -0.02 -1.74", "S 1.54 2.68 -1.76", "S 3.09 -0.01 -1.76", "S -1.56 2.70 -1.77", "S 1.56 -2.70 -1.78"], "next_state_found": {"method": "HSE06", "higher_by_eV": {"HSE06": 0.06}, "net_spin_μB": 1, "structure": "One O lies 0.52 Å from a 3-fold site of S, with 3 W at 2.06 Å. A 3-fold site of S is empty, 4.00 Å from the O. Its largest moments, in μB, are 0.47 on W and 0.40 on W."}}, {"method": "HSE06", "charge": -2, "stable_for_fermi_levels_eV": null, "net_spin_μB": 0, "structure": "One O lies 0.38 Å from a 3-fold site of S, with 3 W at 2.03 to 2.05 Å. A 3-fold site of S is empty, 2.75 Å from the O.", "energy_eV": {"HSE06": 1244.96}, "of_which_Kumagai_Oba_correction_eV": 0.943}], "search": {"charges_tried": [-4, -3, -2, -1, 0, 1, 2], "r2SCAN_relaxations_in_the_small_cell": 375, "r2SCAN_relaxations_in_the_main_cell": 18, "HSE06_relaxations": 9}, "host_crystal": {"lattice": "measured (Schutte et al., Journal of Solid State Chemistry, 1987, doi:10.1016/0022-4596(87)90057-0), with the atoms relaxed in r²SCAN", "primitive_cell_Å": ["3.1530 0.0000 0.0000", "-1.5765 2.7306 0.0000", "0.0000 0.0000 12.3230"], "atoms_Å": ["W 0.0000 1.8204 3.0808", "W 1.5765 0.9102 9.2423", "S 0.0000 1.8204 7.6779", "S 1.5765 0.9102 4.6451", "S 1.5765 0.9102 1.5164", "S 0.0000 1.8204 10.8066"], "static_permittivity_in_r2SCAN_xx_yy_zz": [13.4, 13.4, 5.8], "supercells": {"small": {"atoms": 72, "nearest_image_Å": 10.9}, "main": {"atoms": 120, "nearest_image_Å": 12.6, "matrix": [[0, -4, 0], [1, 0, 1], [-5, -3, 0]], "k_point": [0.23, 0.27, 0.25]}, "large": {"atoms": 240, "nearest_image_Å": 17.6}}}, "run_times": ["search of many r²SCAN relaxations, four at a time, in the small cell, 11 runs (71 to 72 atoms): 959 to 3,931 s each on 16 vCPUs (AMD EPYC).", "r²SCAN relaxation, in the main cell, 25 runs: 48 to 1,123 s each on 8 vCPUs (AMD EPYC).", "HSE06 band edges, in the primitive cell (6 atoms): 13 s on 32 vCPUs (AMD EPYC).", "r²SCAN band edges, in the primitive cell, 2 runs (6 atoms): 6 to 11 s each on 32 vCPUs (AMD EPYC).", "HSE06 relaxation, in the main cell, 10 runs: 6 to 15 s each on one H100.", "r²SCAN relaxation, in the large cell, 3 runs: 4 to 9 s each on one H100."]}